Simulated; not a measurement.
{"material": "amorphous Si₅₉Ge₃₀B₁₁ oxide", "family": "silicate glasses and oxynitrides", "design": {"base": "Si", "second": "B", "second_percent": 11, "third": "Ge", "third_percent": 30, "fourth": null, "fourth_percent": 0, "nitrogen": 0}, "nominal_atomic_percent": {"B": 3.74, "Ge": 10.19, "O": 66.04, "Si": 20.03}, "method": "One cell of this glass, which learned potentials quenched from the melt and DFT then relaxed. One cell's values scatter about the glass's. Springs kept the hot anions from pairing. So fast a quench leaves more disorder than a real glass has, and the composition may really crystallise or unmix. VASP then calculated the cells in r²SCAN+rVV10 at one k-point, without spin. A cell counts as relaxed if no force is over 0.15 eV/Å. A learned potential proposes how the ions follow a strain or a field, and directions in which it slides are pinned. That can leave one cell's modulus a fifth too high. The moduli are Voigt's averages, an upper bound. Neighbours are counted within 1.32 times the cation's usual distance to its three nearest anions, and their means are over the cations. The mean bond length averages each kind of bond's median. The formation energy is from the elements' crystals and molecules, whose runs had their own cutoff and k-meshes, with no correction. The electrons' responses are plain r²SCAN's. The spectrum is of independent electrons on a finer mesh, with the empty bands raised by HSE06's shift. Tauc's line is fitted where α is 30,000 to 200,000 per cm, and no gap is given where it ends well below the cells' lowest transitions. The index is at 633 nm, from ε∞ in a finite field, with that spectrum's dispersion.", "check_against_measurements": {"summary": "Against measurements on dense films and bulk glasses of oxides and oxynitrides, this method's mean error, and its root-mean-square error in a change, were: density 1% low and 5% (45 cases); Young's modulus 18% low and 21% (29 cases); index 1% high and 3% (34 cases); dielectric constant κ 3% low and 37% (76 cases); Tauc gap 13% low and 23% (31 cases, and 1 with no value). Over amorphous materials of all sorts, they were 1% high and 2% for 50 bond lengths, and 1% high and 13% for 53 coordination numbers. No formation energy or thermal conductivity was compared.", "properties": {"density": {"bar": "met", "least_change_taken_as_resolved": "12%"}, "Young's modulus": {"bar": "missed, with an error in a change of 21% (23% among films), against a bar of 11% and 64% for predicting no change", "least_change_taken_as_resolved": "26%"}, "refractive index": {"bar": "missed, with an error in a change of 4.1% among films, against a bar of 3.5% and 19% for predicting no change", "least_change_taken_as_resolved": "7%"}, "dielectric constant κ": {"bar": "missed, with an error in a change of 37% (45% among films), against a bar of 15% and 90% for predicting no change", "least_change_taken_as_resolved": "57%"}, "Tauc gap": {"bar": "missed, with an error in a change of 23%, against a bar of 9% and 39% for predicting no change", "least_change_taken_as_resolved": "26%"}, "mean bond length": {"bar": "missed, with an error in a change of 2.7% among films, against a bar of 2% and 22% for predicting no change", "least_change_taken_as_resolved": "4%"}, "mean coordination number": {"bar": "missed, with an error in a change of 13% (15% among films), against a bar of 10% and 69% for predicting no change", "least_change_taken_as_resolved": "17%"}}}, "atoms_in_the_cell": {"B": 4, "Ge": 10, "O": 66, "Si": 20}, "density_g_per_cm3": 2.7, "youngs_modulus_gpa": 43.341, "mean_coordination": 3.912, "mean_bond_length_angstrom": 1.637, "formation_energy_ev_per_atom": -2.535, "static_dielectric_constant": 4.299, "refractive_index": 1.522, "tauc_gap_ev": 5.242, "bulk_modulus_gpa": 31.29, "shear_modulus_gpa": 17.075, "electronic_dielectric_constant": 2.288, "hse06_gap_between_levels_at_gamma_ev": 5.712, "failures": [], "structure_from_the_learned_potential": {"cubic_cell_side_angstrom": 11.349, "positions_angstrom": {"B": [[4.938, 3.286, 2.365], [4.928, 8.2, 0.781], [6.791, 0.63, 1.235], [9.341, 0.058, 1.384]], "Ge": [[4.998, 7.693, 9.391], [2.582, 9.749, 9.069], [3.869, 8.257, 3.763], [0.307, 3.871, 3.651], [8.92, 5.578, 9.073], [7.048, 3.655, 2.765], [7.015, 8.92, 4.61], [1.622, 0.882, 7.64], [2.737, 5.522, 5.118], [9.534, 1.76, 3.506]], "O": [[2.954, 4.127, 7.993], [4.246, 9.958, 3.323], [5.816, 3.95, 1.497], [10.85, 8.794, 3.318], [3.581, 4.013, 5.439], [11.03, 7.381, 10.523], [9.884, 1.787, 8.311], [8.693, 6.232, 10.673], [5.818, 0.384, 2.156], [2.908, 5.368, 1.113], [8.049, 8.675, 3.202], [8.857, 8.878, 10.637], [8.417, 2.632, 2.415], [10.194, 10.559, 9.03], [6.496, 7.863, 8.546], [10.184, 4.377, 9.106], [9.442, 6.844, 4.228], [3.889, 7.768, 1.685], [9.994, 10.988, 0.262], [10.071, 4.541, 3.423], [7.182, 10.64, 4.67], [9.58, 7.462, 1.471], [7.923, 11.344, 9.89], [2.271, 7.466, 10.993], [0.158, 0.203, 7.023], [1.316, 9.936, 1.806], [8.521, 1.52, 4.898], [2.731, 10.893, 7.776], [1.429, 5.942, 9.044], [5.482, 8.076, 4.527], [2.14, 8.699, 4.058], [6.537, 3.363, 6.515], [4.415, 2.107, 7.203], [1.077, 3.747, 2.11], [1.449, 8.465, 8.712], [10.05, 0.442, 2.479], [8.873, 6.929, 7.933], [7.981, 0.013, 1.408], [2.575, 6.375, 6.637], [4.233, 9.243, 9.271], [7.674, 8.482, 6.176], [1.112, 4.989, 4.705], [2.21, 3.237, 11.17], [3.52, 11.164, 1.066], [8.755, 4.716, 5.812], [6.688, 6.093, 6.573], [6.593, 0.786, 6.627], [11.1, 2.28, 4.133], [8.957, 11.103, 6.752], [6.471, 1.398, 0.155], [1.894, 10.264, 10.571], [1.298, 7.306, 2.057], [5.469, 9.4, 1.031], [5.607, 2.902, 3.519], [1.252, 0.974, 0.582], [11.018, 2.534, 10.66], [4.079, 6.356, 8.802], [6.367, 1.966, 8.922], [7.554, 5.136, 3.524], [3.621, 3.071, 2.137], [1.607, 1.532, 9.26], [7.685, 4.552, 8.387], [8.481, 2.604, 10.332], [1.992, 2.141, 6.507], [5.252, 7.382, 11.106], [3.558, 6.467, 3.926]], "Si": [[9.889, 2.836, 9.563], [3.261, 3.124, 6.758], [1.049, 8.729, 2.852], [6.005, 2.074, 7.353], [2.752, 5.717, 8.121], [1.196, 2.052, 10.725], [4.732, 10.582, 1.939], [7.829, 0.312, 5.728], [7.316, 1.496, 10.129], [9.545, 7.518, 11.2], [1.133, 7.327, 9.827], [7.409, 7.372, 7.3], [9.202, 10.423, 10.297], [1.977, 10.899, 0.695], [7.423, 4.661, 6.78], [8.973, 5.311, 4.304], [2.544, 6.904, 1.125], [2.468, 3.828, 1.297], [9.486, 7.946, 3.032], [10.09, 0.248, 7.779]]}}, "structure_relaxed_by_dft": {"cubic_cell_side_angstrom": 11.366, "positions_angstrom": {"B": [[4.934, 3.283, 2.38], [4.933, 8.214, 0.783], [6.805, 0.634, 1.236], [9.358, 0.056, 1.393]], "Ge": [[5.01, 7.691, 9.407], [2.587, 9.755, 9.09], [3.874, 8.27, 3.758], [0.306, 3.881, 3.653], [8.935, 5.591, 9.081], [7.054, 3.651, 2.788], [7.022, 8.936, 4.615], [1.634, 0.879, 7.646], [2.744, 5.532, 5.133], [9.545, 1.763, 3.512]], "O": [[2.948, 4.136, 7.997], [4.264, 9.968, 3.327], [5.827, 3.944, 1.513], [10.86, 8.805, 3.322], [3.595, 4.021, 5.451], [11.049, 7.394, 10.544], [9.902, 1.794, 8.316], [8.714, 6.241, 10.686], [5.824, 0.387, 2.153], [2.908, 5.379, 1.123], [8.058, 8.689, 3.207], [8.877, 8.892, 10.64], [8.429, 2.633, 2.42], [10.217, 10.587, 9.041], [6.513, 7.86, 8.565], [10.2, 4.387, 9.107], [9.444, 6.854, 4.228], [3.893, 7.78, 1.695], [10.008, 10.996, 0.269], [10.085, 4.554, 3.425], [7.198, 10.657, 4.678], [9.587, 7.484, 1.469], [7.945, 0.002, 9.911], [2.28, 7.474, 11.013], [0.163, 0.208, 7.024], [1.306, 9.948, 1.805], [8.529, 1.531, 4.907], [2.737, 10.897, 7.788], [1.432, 5.951, 9.066], [5.491, 8.086, 4.528], [2.142, 8.721, 4.065], [6.548, 3.369, 6.527], [4.422, 2.119, 7.232], [1.071, 3.762, 2.105], [1.45, 8.475, 8.732], [10.068, 0.441, 2.491], [8.892, 6.942, 7.939], [7.998, 0.024, 1.418], [2.576, 6.389, 6.652], [4.24, 9.242, 9.284], [7.68, 8.501, 6.186], [1.119, 4.982, 4.719], [2.218, 3.24, 11.186], [3.518, 11.175, 1.075], [8.767, 4.721, 5.819], [6.703, 6.105, 6.577], [6.601, 0.791, 6.632], [11.112, 2.289, 4.139], [8.97, 11.132, 6.761], [6.494, 1.413, 0.159], [1.899, 10.267, 10.594], [1.3, 7.322, 2.066], [5.469, 9.419, 1.029], [5.608, 2.894, 3.541], [1.254, 0.975, 0.574], [11.046, 2.538, 10.659], [4.085, 6.354, 8.82], [6.394, 1.968, 8.928], [7.559, 5.139, 3.537], [3.616, 3.079, 2.146], [1.623, 1.525, 9.271], [7.693, 4.569, 8.398], [8.505, 2.611, 10.341], [1.997, 2.144, 6.515], [5.25, 7.39, 11.126], [3.552, 6.477, 3.929]], "Si": [[9.912, 2.844, 9.568], [3.266, 3.129, 6.767], [1.047, 8.748, 2.863], [6.014, 2.078, 7.362], [2.752, 5.727, 8.137], [1.207, 2.054, 10.734], [4.738, 10.602, 1.944], [7.838, 0.317, 5.735], [7.335, 1.506, 10.144], [9.561, 7.532, 11.214], [1.135, 7.337, 9.849], [7.425, 7.385, 7.309], [9.224, 10.439, 10.309], [1.974, 10.913, 0.7], [7.433, 4.669, 6.787], [8.983, 5.319, 4.312], [2.547, 6.917, 1.134], [2.468, 3.837, 1.297], [9.496, 7.96, 3.033], [10.111, 0.253, 7.783]]}}, "run_times": ["melt and quench on the learned potential PET-MAD-S 1.6 (with VASP's single points, to correct its pressure), 6 runs (98 to 100 atoms): 6,222 to 13,178 s each on 4 vCPUs (AMD EPYC).", "r²SCAN+rVV10 relaxation in VASP, 6 runs (98 to 100 atoms): 395 to 1,220 s each on 16 vCPUs (AMD EPYC, Intel Xeon).", "r²SCAN response to a field in VASP, 4 runs (100 atoms): 1,898 to 2,149 s each on 16 vCPUs (AMD EPYC).", "r²SCAN response to a field in VASP (again, by damped steps, as the Born charges had missed their sum rule), 3 runs (100 atoms): 2,402 to 3,167 s each on 16 vCPUs (AMD EPYC).", "r²SCAN+rVV10 force constants in VASP, 4 runs (100 atoms): 999 to 1,543 s each on 16 vCPUs (AMD EPYC).", "r²SCAN+rVV10 elastic constants in VASP, 6 runs (98 to 100 atoms): 1,985 to 2,795 s each on 16 vCPUs (AMD EPYC).", "HSE06 levels in VASP, 4 runs (100 atoms): 169 to 328 s each on 16 vCPUs (AMD EPYC, Intel Xeon).", "r²SCAN optical spectrum in VASP, 4 runs (100 atoms): 737 to 1,221 s each on 16 vCPUs (AMD EPYC)."]}